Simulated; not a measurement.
{"formula": "La3Se4", "space_group": "I-43d", "property": "relaxed structure and ground state", "method": {"name": "PBE+D3", "program": "dft", "in_general": "The crystal is relaxed with density functional theory in a plane-wave PAW code, using PBE+D3, with spin. That is PBE, a GGA functional, with the D3(BJ) correction for dispersion forces. DFT starts from a learned potential's guess (PET-MAD or PET-OMat) where that lies near the starting structure, and from the starting structure too where the guess goes far. A few collinear magnetic orders are tried wherever a moment survives, and the relaxation keeps the starting symmetry unless such an order lowers it. All this is at 0 K, for perfectly ordered crystals, without zero-point energy, spin–orbit coupling or a Hubbard U."}, "values": {"volume_Å3_per_atom": 25.84, "density_g_per_cm3": 6.72, "formation_energy_eV_per_atom": -2.076, "band_gap_eV": 0.0, "magnetic_order": "none"}, "structure": {"cell": {"a": 8.978}, "sites": [["La", "12a", 0.375, 0, 0.25], ["Se", "16c", 0.0763, 0.0763, 0.0763]], "relaxed_in": "PBE+D3", "starting_structure": "a measured one from the Crystallography Open Database", "before_relaxation": {"space_group": "I-43d", "cell": {"a": 9.06}, "sites": [["La", "12a", 0.375, 0, 0.25], ["Se", "16c", 0.075, 0.075, 0.075]]}}, "measured": ["Measured at an unlisted temperature: a = 9.060 Å (Solid Compound of Transition Elements, Int. Conference Stuttgart 1979, page 114, 1973; COD 1537932). The relaxed volume is 2.7% smaller. In the measured cell, the relaxed fractional coordinates put every atom within 0.02 Å of its measured place."], "notes_on_the_results": {"notes": ["Relaxed La₃Se₄: space group I-43d, 14 atoms in the primitive cell, 25.84 Å³ per atom, 6.72 g/cm³", "Neighbours: La has 8 Se (4 at 3.04 and 4 at 3.18 Å). Se has 6 La (3 at 3.04 and 3 at 3.18 Å).", "Formation energy: −2.076 eV per atom, from double hcp La (space group P6_3/mmc) and trigonal Se (space group P3_121).", "Magnetism: no moments. No lower state came from starting with parallel or opposed spins.", "Band gap (PBE+D3): none, so it is a metal. The density of states at the Fermi level, averaged over about 0.1 eV, is 0.95 per eV per atom."]}, "run_times": {"this_calculation": ["PBE+D3 single point, 10 runs (14 atoms): from 11 s (5×5×5 k-mesh, light settings) to 43 s (5×5×5 k-mesh, spin-polarised, light settings) on 4 vCPUs, summing to 3.5 min.", "PBE+D3 single point, 2 runs (28 atoms, spin-polarised, light settings): 44 s (64 k-points) and 91 s (54 k-points) on 16 vCPUs.", "PBE+D3 relaxation (14 atoms, 5×5×5 k-mesh, 5 steps): 33 s on 4 vCPUs (Intel Xeon).", "PBE+D3 single point with band energies (14 atoms, 5×5×5 k-mesh, bands at 47 k-points): 69 s on 4 vCPUs (Intel Xeon).", "s-dftd3, D3 dispersion energies at several volumes (14 atoms): 1 s on 4 vCPUs (Intel Xeon).", "Together these used 57 vCPU-minutes."]}}